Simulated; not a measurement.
{"formula": "Li2ZrTiRh2Sn2", "space_group": "P-4m2", "property": "relaxed structure and formation energy", "method": {"name": "r²SCAN", "program": "dft", "known_error": "On alloys and other crystals with few anions or none in our tests, it missed measured formation enthalpies by 0.05 eV per atom and volumes by 1.5% on average. Its competing phases and elements may have used any of our builds. Put on one zero, their energies agreed within 0.13 meV per atom in nine of ten, but about one magnetic run in fifty ended in another state."}, "notes": ["A learned potential took the relaxation's first steps, and DFT finished it. No distortion of lower symmetry was looked for, except any that an order of spins or orbitals brings, so the crystal may be unstable against one.", "The values with spin–orbit coupling rest on a further run, with no atom moved. All the others leave it out.", "The hull is built from a list of measured and predicted phases of these elements, in the same method. Most of those were relaxed by a learned potential and then loosely by DFT, which in a few left the potential's cell as it was.", "In our tests the cohesive energies of 22 transition metals missed by 0.4 eV per atom on average, and a compound carries its elements' errors in proportion.", "A label such as Sn1 counts that element's sites, in the structure's order.", "Our list of phases has no other structure of this formula, so none was compared.", "In an intermetallic compound, boride, carbide or silicide of a transition metal, the gap in r²SCAN can be too wide as well as too narrow."], "values": {"formation_energy_eV_per_atom": -0.766, "energy_above_hull_meV_per_atom": 7, "cohesive_energy_eV_per_atom": 4.63, "band_gap_eV": 1.22, "gap_is_direct": false, "least_direct_gap_eV": 1.48, "density_g_per_cm3": 7.71, "volume_Å3_per_atom": 16.05, "magnetic_order": "none", "formation_energy_with_spin_orbit_eV_per_atom": -0.764, "band_gap_with_spin_orbit_eV": 1.21, "least_direct_gap_with_spin_orbit_eV": 1.44, "dimensions_of_bonding": 3, "is_polar": false, "nearest_neighbours_Å": {"Li–Sn": 2.7, "Li–Ti": 2.7, "Rh–Sn": 2.72, "Ti–Rh": 2.72, "Zr–Rh": 2.78}, "neighbours": {"Li": "2 Ti at 2.70 Å, 4 Sn (2 at 2.70 and 2 at 2.80 Å), 2 Zr at 2.80 Å and 5 Rh (1 at 3.05 and 4 at 3.18 Å)", "Zr": "4 Rh at 2.78 Å, 4 Li at 2.80 Å and 6 Sn (4 at 3.17 and 2 at 3.18 Å)", "Ti": "4 Li at 2.70 Å, 4 Rh at 2.72 Å and 6 Sn (4 at 3.17 and 2 at 3.18 Å)", "Rh": "2 Ti at 2.72 Å, 4 Sn (2 at 2.72 and 2 at 2.78 Å), 2 Zr at 2.78 Å and 5 Li (1 at 3.05 and 4 at 3.18 Å)", "Sn1": "4 Rh at 2.78 Å, 4 Li at 2.80 Å, 4 Zr at 3.17 Å and 2 Ti at 3.18 Å", "Sn2": "4 Li at 2.70 Å, 4 Rh at 2.72 Å, 4 Ti at 3.17 Å and 2 Zr at 3.18 Å"}, "lowest_mixture_of_other_formulas": [{"formula": "LiTiRhSn", "space_group": "F-43m", "share_of_atoms": 0.5, "formation_energy_eV_per_atom": -0.72, "structure_is_from": "our own calculations"}, {"formula": "LiZrRhSn", "space_group": "F-43m", "share_of_atoms": 0.5, "formation_energy_eV_per_atom": -0.826, "structure_is_from": "our own calculations"}], "energy_above_that_mixture_meV_per_atom": 7}, "structure": {"cell": {"a": 4.49, "c": 6.368}, "sites": [["Li", "2g", 0, 0.5, 0.264], ["Zr", "1a", 0, 0, 0], ["Ti", "1c", 0.5, 0.5, 0.5], ["Rh", "2g", 0, 0.5, 0.7422], ["Sn", "1b", 0.5, 0.5, 0], ["Sn", "1d", 0, 0, 0.5]], "relaxed_in": "r²SCAN", "before_relaxation": {"source": "a calculated one from the Open Quantum Materials Database", "space_group": "P-4m2", "cell": {"a": 4.503, "c": 6.397}, "sites": [["Li", "2g", 0, 0.5, 0.2643], ["Zr", "1a", 0, 0, 0], ["Ti", "1c", 0.5, 0.5, 0.5], ["Rh", "2g", 0, 0.5, 0.7414], ["Sn", "1b", 0.5, 0.5, 0], ["Sn", "1d", 0, 0, 0.5]]}}, "notes_on_the_results": {"notes": ["The formation energy is relative to bcc Li, ω-Zr (lower in r²SCAN than its usual form), ω-Ti (lower in r²SCAN than its usual form), fcc Rh and grey Sn.", "No moments survive from a start with parallel spins.", "The band gap is indirect, from R to M. The least direct gap lies at a point near k = (0.2, 0, 0). Here k is in the reciprocal axes of the conventional cell."]}, "run_times": {"relaxation_and_ground_state": ["The learned potential PET-MAD, first guess at the structure, which DFT may not use (8 atoms): 15 s on 4 vCPUs (Intel Xeon).", "r²SCAN single point, 3 runs (8 atoms): from 6 s (75 k-points) to 11 s (294 k-points) on 4 vCPUs (Intel Xeon), summing to 26 s.", "r²SCAN relaxation (8 atoms, 64 k-points, 4 steps): 7 s on 4 vCPUs (Intel Xeon).", "r²SCAN single point with band energies, 3 runs (8 atoms, 64 k-points): from 8 s (bands at 7 k-points) to 15 s (bands at 67 k-points) on 4 vCPUs (Intel Xeon), summing to 35 s.", "r²SCAN+SOC single point with band energies (8 atoms, 75 k-points, bands at 12 k-points): 22 s on 4 vCPUs (Intel Xeon).", "Together these used 7.0 vCPU-minutes."]}}